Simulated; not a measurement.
{"formula": "LiTiTe2", "space_group": "P-3m1", "property": "plasma frequency and Fermi velocity", "method": {"name": "r²SCAN", "program": "The DFT code and BoltzTraP2 26.3.1", "known_error": "In our tests on 28 metals, its plasma frequencies missed the measured ones by 13% in the median and were mostly too high, most of all in the magnets Fe and FeSn, at 1.7 and 2.6 times the measured."}, "notes": ["BoltzTraP2 interpolated the bands from 664 irreducible k-points. The sums over the Fermi surface are at 300 K, without spin–orbit coupling. The plasma frequency is Drude's, unscreened. All electrons are taken to have one mean free path λ, which isn't calculated. Correlations that make electrons heavier are left out.", "These are the figures of the magnetic order that is given, and can change much with that order.", "The remaining notes are on the crystal's structure and ground state.", "r²SCAN can give a metal moments that are too large, or that the real one lacks, and can choose the wrong order."], "caution": "The crystal's structure or ground state is in some doubt; see the notes after the results.", "values": {"plasma_frequency_eV": 1.22, "rms_fermi_velocity_1e5_m_per_s": 2.26, "resistivity_times_mean_free_path_1e-16_ohm_m2": 78.2, "lowest_plasma_frequency_eV": 0.66, "highest_plasma_frequency_eV": 1.42, "resistivity_times_mean_free_path_along_best_axis_1e-16_ohm_m2": 58.2, "resistivity_times_mean_free_path_along_worst_axis_1e-16_ohm_m2": 250, "spin_polarisation_of_current_percent": 100}, "structure": {"cell": {"a": 4.002, "c": 6.896}, "sites": [["Li", "1a", 0, 0, 0], ["Ti", "1b", 0, 0, 0.5], ["Te", "2d", "1/3", "2/3", 0.2624]], "relaxed_in": "r²SCAN", "starting_structure": "a calculated one from the Materials Project"}, "ground_state": {"method": "r²SCAN", "program": "dft", "energy_above_hull_meV_per_atom": 0, "magnetic_order": "ferromagnetic", "kind_of_order_is_decided_in_this_method": false}, "notes_on_the_results": {"notes": ["The plasma frequency is 1.42 eV in the ab plane and 0.66 along c, with a root mean square of 1.22.", "The resistivity times λ is 58.2 × 10⁻¹⁶ Ω m² in the ab plane and 250 along c, with a harmonic mean of 78.2.", "The mean plasma frequency is 1.22 eV for the majority spin and 0.01 eV for the minority spin, which add in squares. In these sums the two spins have 0.27 and 0.00 states per eV and atom. With one relaxation time, the current's spin polarisation is 100%, in favour of the majority spin.", "The remaining notes are on the crystal's structure and ground state.", "Learned potentials relaxed some other structures of this formula and put them higher, and DFT didn't calculate them, so one may still be lower.", "The magnetic order is undecided, since the lowest states are too close to rank with confidence.", "The Ti ions lie on a symmetry axis and, by a rough count from the net moment, may have their d level partly filled, and no run started from a Jahn–Teller distortion that alternates from ion to ion. So r²SCAN could have missed a gap that needs such a distortion, or an order of the orbitals or charges."]}, "run_times": {"this_property": ["r²SCAN single point with band energies, 5 runs (4 atoms, 2,890 k-points, spin-polarised): from 15 s (bands at 264 k-points) to 18 s (bands at 664 k-points) on 16 vCPUs (AMD EPYC), summing to 81 s.", "BoltzTraP2, band interpolation and Boltzmann transport, 3 runs (4 atoms, 6 bands): from 3 s (101 irreducible k-points) to 5 s (664 irreducible k-points) on 4 vCPUs (AMD EPYC), summing to 12 s.", "Together these used 22 vCPU-minutes."]}}